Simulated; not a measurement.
{"formula": "Cr3GaC2", "space_group": "P6_3/mmc", "property": "magnetic moments under pressure", "method": {"name": "r²SCAN, from cells of slightly less and more volume with the shape and atoms relaxed, at 0 K", "program": "dft", "known_error": "In our tests of r²SCAN on three strongly magnetic metals, the net moment's fall with pressure was within 12% of the measured one in two of them, but three times too small in YFe₂, and in 29 crystals whose d ln m/d ln V was 1 or more, another meta-GGA found no magnetic order in half, and typically differed by a factor of two in the rest."}, "notes": ["r²SCAN can give V, Cr or Mn moments that are too large, or that the real metal lacks, and may then make it far too soft. In one test, on ten metals in which a third or more of the atoms were of those elements and had at least 1 μB, three bulk moduli were 24 to 43% below the measured ones, and the rest within 18%.", "The remaining notes are on the crystal's structure and ground state.", "r²SCAN puts the magnetic metals Cr, Fe and Co too low in energy beside many of their compounds, so one that has been made can seem unstable, most of all where that element is among its competing phases.", "r²SCAN can give a metal moments that are too large, or that the real one lacks, and can choose the wrong order."], "values": {"log_moment_slope_with_log_volume": 1.36, "hydrostatic_bulk_modulus_GPa": 155}, "structure": {"cell": {"a": 2.974, "c": 17.065}, "sites": [["Cr", "2a", 0, 0, 0], ["Cr", "4f", "1/3", "2/3", 0.1271], ["Ga", "2b", 0, 0, 0.25], ["C", "4f", "1/3", "2/3", 0.5705]], "relaxed_in": "r²SCAN", "starting_structure": "a calculated one from the Open Quantum Materials Database"}, "ground_state": {"method": "r²SCAN", "program": "dft", "energy_above_hull_meV_per_atom": 8, "magnetic_order": "ferrimagnetic"}, "notes_on_the_results": {"notes": ["With 2% less and more volume (steps of 0.02 in ln V), and the shape and atoms relaxed, in the same magnetic order, the pressure changes by +3.26 and −2.94 GPa, which is a bulk modulus of 155 GPa. Each 1% of volume changes a by 0.34% and c by 0.32%.", "The integral of the spin density's size, which is 1.15 μB per atom, changes by −2.81% when squeezed and by +2.61% when stretched, so d ln m/d ln V is 1.36. The net moment changes by +0.068 and −0.067 μB per formula unit."]}, "run_times": {"this_property": ["r²SCAN relaxation in a fixed cell, 7 runs (12 atoms, 867 k-points, spin-polarised): from 20 s (3 steps) to 27 s (4 steps) on 16 vCPUs (AMD EPYC), summing to 2.8 min."]}}